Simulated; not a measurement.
{"formula": "Ti2InC", "space_group": "P6_3/mmc", "property": "the elastic constants, and the bulk, shear and Young's moduli, in a hybrid", "method": {"name": "small strains in a hybrid, starting from the crystal as relaxed in r²SCAN0", "program": "dft", "run_in": "r²SCAN0", "as_run": ["The DFT code strained the relaxed crystal in r²SCAN0. Its stresses are corrected for a coarse k-mesh by runs of r²SCAN. r²SCAN has next to no gap there, so that correction is rough. With unscreened exchange a metal's shear constants may be further off."], "in_general": "The crystal is strained slightly along each independent direction, in the hybrid that relaxed it and its own magnetic order. Each cell's atoms are relaxed on a coarse k-mesh, and r²SCAN's change of stress on a fine one corrects for that, except in a magnetic or correlated insulator, or where a strain nearly closes r²SCAN's gap. The moduli are Hill's means at 0 K. The DFT code relaxes the crystal and each strained cell's atoms, and gives the stresses. Our own scripts combine them and fit the constants.", "caveats": ["Those differ slightly, which adds to the error of any difference between the runs, and can by itself fail a check."]}, "caution": "Some of these results are doubtful; see the notes after them.", "structure": {"cell": {"a": 3.108, "c": 14.075}, "sites": [["Ti", "4f", "1/3", "2/3", 0.5783], ["In", "2c", "1/3", "2/3", 0.25], ["C", "2a", 0, 0, 0]], "relaxed_in": "r²SCAN0", "starting_structure": "a calculated one from the Materials Project"}, "values": {"bulk_modulus_in_GPa": 152, "shear_modulus_in_GPa": 117, "Young's_modulus_in_GPa": 280}, "notes_on_the_results": {"notes": ["The DFT code strained the relaxed crystal in r²SCAN0. Its stresses are corrected for a coarse k-mesh by runs of r²SCAN. r²SCAN has next to no gap there, so that correction is rough. With unscreened exchange a metal's shear constants may be further off.", "Elastic constants in GPa (atoms relaxed under strains of about 2%, x along a and y in the plane of a and b): C₁₁ = 335, C₁₂ = 83.8, C₁₃ = 59.4, C₃₃ = 299, C₄₄ = 104.", "A polycrystal, by Hill's mean: bulk modulus 152 GPa, shear modulus 117 GPa, Young's modulus 280 GPa, Poisson's ratio 0.19.", "With 162 k-points on the coarse mesh in place of 128, the bulk and shear moduli are 152 and 122 GPa, and single strains' stiffnesses move by up to 10%.", "Held at the hybrid's lattice and not its own, and with its atoms relaxed, r²SCAN gives a bulk modulus of 151 GPa and a shear modulus of 112 GPa."], "on_the_method": {"caveats": ["With 162 k-points on the coarse mesh in place of 128, the bulk and shear moduli are 152 and 122 GPa, and single strains' stiffnesses move by up to 10%."]}}, "run_times": {"this_calculation": ["r²SCAN relaxation in a fixed cell for the elastic constants, 5 runs (8 atoms, 2,420 k-points): from 16 s (3 steps) to 92 s (4 steps) on 16 vCPUs, summing to 3.8 min.", "r²SCAN0 relaxation in a fixed cell for the elastic constants, 4 runs (8 atoms, 128 k-points): from 64 s (3 steps) to 3.0 min (4 steps) on 16 vCPUs (AMD EPYC), summing to 8.1 min.", "r²SCAN single point for the elastic constants, 8 runs (8 atoms): from 4 s (128 k-points) to 10 s (162 k-points) on 4 vCPUs, summing to 50 s.", "r²SCAN single point for the elastic constants, 2 runs (8 atoms, 2,420 k-points): 12 to 21 s each on 4 vCPUs.", "r²SCAN single point for the elastic constants, 2 runs (8 atoms, 2,420 k-points): 15 to 27 s each on 16 vCPUs.", "r²SCAN0 single point for the elastic constants, 4 runs (8 atoms, 162 k-points): 27 to 86 s each on 16 vCPUs (AMD EPYC), summing to 3.5 min.", "Together these used 4.4 vCPU-hours."]}}